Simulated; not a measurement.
{"formula": "Ca2AuGa3", "space_group": "Cm", "property": "optical response and colour of a metal", "method": {"name": "r²SCAN", "program": "dft", "known_error": "In our tests on 21 metals, its reflectance near 633 nm missed the measured one by 4 percentage points in the median, but by 19 to 28 in copper, TiN and AuAl₂, and in an earlier test by 38 in VN."}, "notes": ["The spectrum is that of independent particles, without local fields or spin–orbit coupling. The free electrons' damping isn't calculated, but taken as 0.1 eV. The transitions between bands are smeared by 0.1 eV, and their lifetimes, which would smooth peaks and dips, are left out.", "A reflectance is a flat surface's at normal incidence, and the colour is that of its mirror reflection in daylight. They and ε are means over polarisations. The film is free-standing and has that mean ε, and the sunlight is AM1.5G. The sphere is far smaller than the wavelength, and a value for a range is a mean over photon energy.", "The lowest plasmon is taken as the first energy at which ε₁ rises through zero with an ε₂ under 2, or under 5 if that zero is sharp. The strongest peak of energy loss can lie far higher. Over 8 eV ε₁ often grazes zero, so the plasmon can be many eV wide, and another zero could have counted. Its energy hasn't been tested against measurement."], "caution": "The crystal's structure or ground state is in some doubt; see the notes after the results.", "values": {"unscreened_plasma_energy_of_free_electrons_eV": 4.02, "least_unscreened_plasma_energy_over_polarisations_eV": 3.46, "polarisation_of_plasmon_and_onset": "in the direction in which the crystal conducts best", "lowest_plasmon_eV": 12.78, "interband_onset_eV": null, "reflectance_percent": {"450 nm": 57, "550 nm": 57, "633 nm": 56, "650 nm": 56}, "permittivity_at_633_nm": {"ε1": -0.14, "ε2": 23}, "interband_ε2": {"0.5 eV": 18, "0.75 eV": 32, "1 eV": 29, "1.25 eV": 25, "1.5 eV": 25, "2 eV": 22, "3 eV": 13, "5 eV": 5.6}, "plasmonic_quality_−ε1/ε2_at_633_nm": 0.01, "colour_CIELAB": {"L*": 80, "a*": -1, "b*": -1, "C*": 1}, "sunlight_absorbed_by_an_opaque_piece_percent": 43, "daylight_through_a_10_nm_film_percent": 21, "width_of_hyperbolic_range_eV": 0.0, "absorption_of_a_small_sphere_in_water_um2_per_um3": {"400 to 700 nm": 15, "700 to 1350 nm": 5.0}, "mean_interband_ε2_from_800_to_2500_nm": 27}, "structure": {"cell": {"a": 10.614, "b": 4.441, "c": 7.262, "beta": 132.22}, "sites": [["Ca", "2a", 0, 0, 0], ["Ca", "2a", 0.0883, 0, 0.5947], ["Au", "2a", 0.3808, 0, 0.5918], ["Ga", "2a", 0.3835, 0, 0.1914], ["Ga", "2a", 0.7083, 0, 0.0204], ["Ga", "2a", 0.7084, 0, 0.4011]], "relaxed_in": "r²SCAN", "starting_structure": "a guess, made by putting other elements into another crystal's structure, and relaxing or resizing it with learned potentials"}, "ground_state": {"method": "r²SCAN", "program": "dft", "energy_above_hull_meV_per_atom": 5, "magnetic_order": "none"}, "notes_on_the_results": {"notes": ["The free electrons' plasma energy is 4.02 eV (4.6 along b, 3.9 at 26° from a and 3.5 at 17° from c). The plasmon is given for light polarised in the direction in which the crystal conducts best. That polarisation's ε₁ first rises through zero at 1.28 eV, but with an ε₂ of 26 that is too damped to count as a plasmon. The lowest zero that is sharp, or has little loss, is the plasmon at 12.78 eV.", "Up to 8 eV, the mean ε₂ of the transitions between bands has a local peak of 31 at 0.8 eV. For light polarised in the direction in which the crystal conducts best, the ε₂ of the transitions between bands is already over 1 at 0.3 eV, the lowest energy that is looked at, so no onset is given. A clear window, in which it stays under 1 just above the plasmon, is looked for only where the plasmon lies under 5 eV.", "At 633 nm, by axis, ε is −3.3 + 23i at 7° from a, −0.48 + 23i along b and 3.3 + 22i nearly perpendicular to the ab plane. Depending on the polarisation, the reflectance runs from 54 to 57%, a contrast of 3 points.", "The absorption of a small sphere of it in water has no strong, clear peak between 0.5 and 5 eV, but rises to 94 μm² per μm³ by 5 eV. The sphere's plasmon needs ε₁ near −3.5 and a small ε₂.", "From 1.65 eV to 2.52 eV, ε₁ is negative for one polarisation and positive for another, and that is the widest of several such stretches. But to count as hyperbolic it has to be larger in size than ε₂ in both, and no such range is 0.05 eV wide. Within that stretch it comes nearest at 2.17 eV, where ε is −3.2 + 22i at 16° from c and 3.2 + 21i at 58° from a.", "The remaining notes are on the crystal's structure and ground state.", "Learned potentials relaxed some other structures of this formula and put them higher, and DFT didn't calculate them, so one may still be lower."]}, "run_times": {"this_property": ["r²SCAN single point with independent-particle optics (6 atoms, 500 k-points, 47 empty bands): 80 min on 4 vCPUs (AMD EPYC)."]}}